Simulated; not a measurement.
{"formula": "Rb2AgSrI5", "space_group": "Cmc2_1", "property": "Bader charges", "method": {"name": "r²SCAN+rVV10, with Bader's analysis of the density", "program": "our DFT code", "known_error": "In our tests on over 100 crystals, our DFT code's and VASP's mean charges of an element differed by 0.01 e in the median, and by about 0.3 e at most, in perchlorates, where our DFT code's match a calculation with all the electrons."}, "notes": ["Sites are numbered by element in the order of the structure's list, and are given only where an element's atoms differ by 0.05 e or more.", "A Bader charge is not an oxidation state: in a salt it's usually smaller, and in an alloy it also counts how the atoms share the space.", "Our own script averages the atoms' charges, and gives any maximum of the density on a bond between two like atoms of a non-metal or metalloid to those atoms.", "The values leave out spin–orbit coupling.", "The remaining notes are on the crystal's structure and ground state.", "r²SCAN+rVV10 puts Cu's and Ag's filled d levels too high, so such a compound's gap is typically 1 to 2 eV too narrow, and can close.", "With spin–orbit coupling a gap in r²SCAN+rVV10 is usually too narrow, so it needn't be nearer the real one than the gap without."], "caution": "The crystal's structure or ground state is in some doubt; see the notes after the results.", "structure": {"cell": {"a": 4.799, "b": 20.66, "c": 14.9}, "sites": [["Rb", "4a", 0, 0.1168, 0], ["Rb", "4a", 0, 0.1191, 0.3573], ["Ag", "4a", 0, 0.4474, 0.2658], ["Sr", "4a", 0, 0.1958, 0.6698], ["I", "4a", 0, 0.0374, 0.6668], ["I", "4a", 0, 0.2985, 0.0201], ["I", "4a", 0, 0.3067, 0.3235], ["I", "4a", 0, 0.3519, 0.679], ["I", "4a", 0, 0.4967, 0.9351]], "relaxed_in": "r²SCAN+rVV10", "starting_structure": "a calculated one from the Alexandria database"}, "values": {"mean_charges_e": {"Rb": 0.83, "Ag": 0.29, "Sr": 1.54, "I": -0.7}, "charges_of_unlike_sites_e": {"I1": -0.54, "I2": -0.79, "I3": -0.73, "I4": -0.79, "I5": -0.64}, "mean_basin_volumes_Å3": {"Rb": 29.4, "Ag": 25.1, "Sr": 20.4, "I": 53.0}}, "ground_state": {"method": "r²SCAN+rVV10", "program": "our DFT code", "energy_above_hull_meV_per_atom": 0, "magnetic_order": "none"}, "notes_on_the_results": {"notes": ["The remaining notes are on the crystal's structure and ground state.", "The ground state's band edges weren't searched for again with spin–orbit coupling, so its gap with that may be too wide."]}, "run_times": {"this_property": ["Our DFT code, r²SCAN+rVV10 single point with Bader charges (18 atoms, 81 k-points): 66 s on 16 vCPUs (Intel Xeon)."]}}